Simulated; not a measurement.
{"formula": "ZrIn2", "space_group": "Pnma", "property": "plasma frequency and Fermi velocity", "method": {"name": "r²SCAN", "program": "The DFT code and BoltzTraP2 26.3.1", "known_error": "In our tests on 28 metals, its plasma frequencies missed the measured ones by 13% in the median and were mostly too high, most of all in the magnets Fe and FeSn, at 1.7 and 2.6 times the measured."}, "notes": ["BoltzTraP2 interpolated the bands from 360 irreducible k-points. The sums over the Fermi surface are at 300 K, without spin–orbit coupling. The plasma frequency is Drude's, unscreened. All electrons are taken to have one mean free path λ, which isn't calculated. Correlations that make electrons heavier are left out."], "caution": "The crystal's structure or ground state is in some doubt; see the notes after the results.", "structure": {"cell": {"a": 6.232, "b": 4.274, "c": 10.076}, "sites": [["Zr", "4c", 0.1165, 0.25, 0.1036], ["In", "4c", 0.1234, 0.25, 0.4333], ["In", "4c", 0.1541, 0.25, 0.77]], "relaxed_in": "r²SCAN", "starting_structure": "a calculated one from the Alexandria database"}, "values": {"plasma_frequency_eV": 3.97, "rms_fermi_velocity_1e5_m_per_s": 6.08, "resistivity_times_mean_free_path_1e-16_ohm_m2": 20.9, "lowest_plasma_frequency_eV": 3.61, "highest_plasma_frequency_eV": 4.34, "resistivity_times_mean_free_path_along_best_axis_1e-16_ohm_m2": 15.3, "resistivity_times_mean_free_path_along_worst_axis_1e-16_ohm_m2": 27.9}, "ground_state": {"method": "r²SCAN", "program": "dft", "energy_above_hull_meV_per_atom": 11, "magnetic_order": "none"}, "notes_on_the_results": {"notes": ["The plasma frequency is 4.34 eV along b, 3.92 along a and 3.61 along c, with a root mean square of 3.97. On their own k-mesh, these sums have 0.36 states per eV and atom at the Fermi level.", "The resistivity times λ is 15.3 × 10⁻¹⁶ Ω m² along b, 23.4 along a and 27.9 along c, with a harmonic mean of 20.9.", "The remaining notes are on the crystal's structure and ground state.", "The crystal lies 11 meV per atom above another structure of this formula, one from the Materials Project in space group I4_1/amd."]}, "run_times": {"this_property": ["r²SCAN single point with band energies, 5 runs (12 atoms, 168 k-points): from 11 s (bands at 64 k-points) to 44 s (bands at 320 k-points) on 16 vCPUs, summing to 2.1 min.", "BoltzTraP2, band interpolation and Boltzmann transport, 3 runs (12 atoms, 7 bands): from 6 s (64 irreducible k-points) to 8 s (360 irreducible k-points) on 4 vCPUs (AMD EPYC), summing to 21 s.", "Together these used 35 vCPU-minutes."]}}